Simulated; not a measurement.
{"formula": "Sr2MgNpO6", "space_group": "P2_1/c", "property": "magnetic ordering temperature, exchange couplings and magnons", "method": {"name": "r²SCAN+U (U = 1 eV on Np) fit to collinear orders' energies, with a classical Monte Carlo", "program": "The DFT code and UppASD 6.0.2", "known_error": "Our tests had too few crystals with such spins to give its error."}, "notes": ["These values belong to the calculated collinear order, which may well not be the real one, and another order would have others.", "The couplings are from the energies of collinear orders, with the relaxed crystal held. 17 runs were made, in cells of up to 40 atoms. The k-meshes have 16 to 36 points.", "The Curie–Weiss temperature is much rougher than an ordering temperature, and can have the wrong sign where couplings compete.", "With the same couplings, quantum spins S would have mean-field and Curie–Weiss temperatures (S + 1)/S times as large as these classical ones.", "With a U the couplings and magnons may still be too strong. Classical spins order too low, which can hide that in the temperature.", "The remaining notes are on the crystal's structure and ground state.", "The ground state's moments on neptunium are the spins alone, without the orbital moments that spin–orbit coupling brings. The real moments on neptunium, and their order, may be quite different, or they may vanish.", "With spin–orbit coupling a gap in r²SCAN+U is usually too narrow, so it needn't be nearer the real one than the gap without.", "r²SCAN+U can choose the wrong magnetic order, or give one to a crystal that really has none."], "caution": "Some of these results are doubtful; see the notes after them.", "structure": {"cell": {"a": 5.771, "b": 5.79, "c": 9.976, "beta": 125.24}, "sites": [["Sr", "4e", 0.2426, 0.0305, 0.7489], ["Mg", "2a", 0, 0, 0], ["Np", "2d", 0.5, 0, 0.5], ["O", "4e", 0.1823, 0.2133, 0.4639], ["O", "4e", 0.2488, 0.7184, 0.4618], ["O", "4e", 0.3234, 0.016, 0.2524]], "relaxed_in": "r²SCAN+U (U = 1 eV on Np)", "starting_structure": "a calculated one from the Alexandria database"}, "values": {"neel_temperature_K": null}, "ground_state": {"method": "r²SCAN+U", "program": "dft", "energy_above_hull_meV_per_atom": 0, "magnetic_order": "antiferromagnetic", "kind_of_order_is_decided_in_this_method": false}, "notes_on_the_results": {"notes": ["Because of the f moments of Np, none of the figures below is given as a value.", "They are fitted to E = −Σ J e·e over pairs of unit vectors, so a positive J favours parallel spins. There are 6 couplings, out to 8.2 Å, which take in those of longer bonds. The fit has no separate term for one bond within that reach, at 8.18 Å, so its coupling is either missing or taken in by others. The fit misses the energies by 0.00 meV per spin, where those energies span 0.37 meV per spin. The spins are Np 1.0 μB, by the orders' net moments. Spin–orbit coupling is left out, and the functional describes the f moments of Np badly, so what follows may be far from the truth. One of the orders lies 0.05 meV per spin below the calculated order.", "The chief couplings in meV, each with the first atom's number of such neighbours and how their spins lie: Np–Np −0.04 (8 at 5.77 Å, opposed), −0.02 (2 at 5.77 Å, parallel), −0.08 (2 at 5.79 Å, parallel), 0.00 (2 at 8.15 Å, parallel), 0.00 (2 at 8.18 Å, parallel).", "All of one atom's couplings add up to: Np +0.10 meV. In such a sum each counts as positive where it favours this order. In the model, parallel spins lie 0.32 meV per spin above this order, with the structure held.", "Cooled in UppASD, the model ends in another collinear order, 0.05 meV per spin below this order. That gain is 49.8% of the cooled state's energy. In that state the Np–Np pairs at 5.77 Å that are opposed in this order have a mean cosine of 0.00, and the Np–Np pairs at 5.79 Å that are parallel in this order have a mean cosine of −1.00.", "In a classical Monte Carlo (UppASD) the cooled state orders at 0.23 K, against 0.81 K in mean field. That state isn't the collinear order that was calculated. In one direction the order has next to no stiffness, so the Monte Carlo's figure depends much on the shape of the sample that was simulated, and isn't given as a value. The Curie–Weiss temperature is −2.1 K for these classical spins.", "The remaining notes are on the crystal's structure and ground state.", "The magnetic order is undecided, since the lowest states are too close to rank with confidence.", "The gap depends on the order: in r²SCAN+U and on the same k-points, another state, with a net moment of 1.0 μB per formula unit, has a gap that is 0.05 eV narrower."]}, "run_times": {"this_property": ["r²SCAN+U single point, 16 runs (spin-polarised): from 18 s to 89 s (both of those: 40 atoms, 16 k-points) on 16 vCPUs, summing to 11 min.", "r²SCAN+U single point (20 atoms, 36 k-points, spin-polarised): 67 s on 4 vCPUs (Intel Xeon).", "UppASD, classical Heisenberg Monte Carlo temperature scan with the model's ground state (2 spins and 16 couplings per cell, supercells of some thousands of spins): 25 s on 16 vCPUs (AMD EPYC).", "Together these used 3.1 vCPU-hours."]}}